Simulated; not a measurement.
{"formula": "TlIn2UI6", "space_group": "R3", "property": "electric field gradients and quadrupole couplings", "method": {"name": "r²SCAN+U (U = 1 eV on uranium)", "program": "dft", "known_error": "In our tests on 74 crystals, none a known magnet or with a U, 83 quadrupole couplings lay typically 10% from the measured ones, but small ones can be far off, and in four salts with nearly degenerate d orbitals Fe's Mössbauer splittings were mostly 1.6 to 3 times too large."}, "notes": ["The gradients are for atoms at rest. Vzz is the tensor's principal value of largest size. A coupling is the size of eQVzz/h, for the isotope's tabulated quadrupole moment Q (Stone, IAEA, INDC(NDS)-0833, 2021). A site's number counts its element's sites in the structure's order.", "Spin–orbit coupling is left out, which can move the gradients at and beside Tl, In, U and I. In our tests it moved some heavy elements' by next to nothing, and Bi's in Bi₂Se₃ by over half.", "We haven't compared a gradient at Tl with measurement, so the known error doesn't cover it.", "The gradients are those of the magnetic state, whose order, uneven filling of the orbitals or slight distortion can give a site a gradient or an asymmetry that the structure's symmetry forbids. Where it makes a site's atoms differ, the largest is given. An NQR line leaves out the hyperfine field of that order, which would split it.", "The remaining notes are on the crystal's structure and ground state.", "The ground state's moments on uranium are the spins alone, without the orbital moments that spin–orbit coupling brings. The real moments on uranium, and their order, may be quite different, or they may vanish.", "In our tests on UO₂, CeO₂ and CeF₃, the gap in r²SCAN+U was about 1 to 3 eV too narrow (against the measured gaps in Chen and Kaltsoyannis, J. Phys. Chem. C 126, 11426, 2022; Lukens et al., Chemical Science, 2023; and Itoh et al., Journal of Luminescence, 2009).", "With spin–orbit coupling a gap in r²SCAN+U is usually too narrow, so it needn't be nearer the real one than the gap without.", "r²SCAN+U can choose the wrong magnetic order, or give one to a crystal that really has none."], "caution": "Some of these results are doubtful; see the notes after them.", "structure": {"cell": {"a": 8.672, "c": 22.257}, "sites": [["Tl", "3a", 0, 0, 0], ["In", "3a", 0, 0, 0.1963], ["In", "3a", 0, 0, 0.7074], ["U", "3a", 0, 0, 0.5091], ["I", "9b", 0.0013, 0.2854, 0.5986], ["I", "9b", 0.0519, 0.7115, 0.1003]], "relaxed_in": "r²SCAN+U (U = 1 eV on uranium)", "starting_structure": "a calculated one from the Alexandria database"}, "values": {"sites": {"Tl": {"Vzz_1e21_V_per_m2": 2.74, "asymmetry": 0.0}, "In1": {"Vzz_1e21_V_per_m2": 0.55, "asymmetry": 0.0, "isotope": "115In", "quadrupole_coupling_size_MHz": 10.3, "highest_NQR_line_MHz": 1.71}, "In2": {"Vzz_1e21_V_per_m2": -0.36, "asymmetry": 0.0, "isotope": "115In", "quadrupole_coupling_size_MHz": 6.75, "highest_NQR_line_MHz": 1.12}, "U": {"Vzz_1e21_V_per_m2": null}, "I1": {"Vzz_1e21_V_per_m2": -11.0, "asymmetry": 0.29, "Vzz_axis": "at 75° to its shortest bond (to U)", "isotope": "127I", "quadrupole_coupling_size_MHz": 184, "highest_NQR_line_MHz": 54.2}, "I2": {"Vzz_1e21_V_per_m2": -11.2, "asymmetry": 0.85, "Vzz_axis": "at 87° to its shortest bond (to U)", "isotope": "127I", "quadrupole_coupling_size_MHz": 186, "highest_NQR_line_MHz": 50.5}}}, "ground_state": {"method": "r²SCAN+U", "program": "dft", "energy_above_hull_meV_per_atom": 38, "magnetic_order": "ferromagnetic", "kind_of_order_is_decided_in_this_method": false}, "notes_on_the_results": {"notes": ["In 10²¹ V/m², Vzz comes out as under 0.005 in size at U. That isn't given as a value, since the f shell may be partly filled, and this calculation can't be relied on for which of its orbitals are filled.", "By Löwdin's projections, I1's p orbital along the axis of Vzz holds 1.83 electrons, and the two across it 1.72 each on average; I2's p orbital along the axis of Vzz holds 1.83 electrons, and the two across it 1.72 each on average. These counts move charge from anions to cations, so they compare only between sites with like neighbours, and to about 0.03 electron. In our tests an imbalance of under 0.2 electron followed the gradient poorly.", "Where the asymmetry is near 1, Vzz's sign and axis say little.", "The remaining notes are on the crystal's structure and ground state.", "The magnetic order is undecided, since the lowest states are too close to rank with confidence. The spins lie 8.7 Å or more apart and hardly couple, so they would be paramagnetic at all but the lowest temperatures.", "The gap depends on the order: in r²SCAN+U and on the same k-points, another state, with opposed spins and no net moment, has a gap that is 0.14 eV wider.", "The electrons with a U may settle in several states, and this is the lowest that a search found in this cell."]}, "run_times": {"this_property": ["r²SCAN+U single point with electric field gradients (10 atoms, 128 k-points, spin-polarised): 73 s on 16 vCPUs (Intel Xeon).", "r²SCAN+U single point (10 atoms, 128 k-points, spin-polarised): 1.8 min on 16 vCPUs (Intel Xeon).", "Together these used 48 vCPU-minutes."]}}